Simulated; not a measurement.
{"formula": "SrPt2Al2", "space_group": "I4/mmm", "property": "surface energy and work function", "of": {"face": "(1 0 1)", "termination": "half a plane of Sr, with Al at 0.98 Å beneath it as cut"}, "method": {"name": "r²SCAN on a slab", "program": "dft", "known_error": "In our r²SCAN tests, work functions were 0.2 eV too low on average and up to 0.7 (37 faces of 16 crystals), and five elements' mean surface energies within 21% of measurement; compounds' are untested."}, "notes": ["The surface stress is rough: in our test on one face of a metal, it went from 0.8 to 1.9 N/m with the mesh and the thickness.", "The cut leaves half of one plane on each side, and a face that ends in a whole plane can have very different values.", "The cut breaks 15.8 Sr–Al (3.52 Å), 15.8 Sr–Pt (3.28 Å), 7.9 Al–Al (2.96 Å) and 7.9 Pt–Al (2.52 Å) bonds per nm², for the two new faces together.", "The slab is bare and stoichiometric. A learned potential (PET-OMat) chose its cut and starting positions, from which r²SCAN relaxed it. A reconstruction may have been missed, and no other thickness was tried.", "The values leave out spin–orbit coupling."], "values": {"surface_energy_J_per_m2": 1.23, "work_function_eV": 2.56, "tensile_surface_stress_averaged_over_directions_N_per_m": 1.1, "outer_atoms_move_out_from_slab_middle_A": {"Sr": -0.14}}, "structure": {"cell": {"a": 4.183, "c": 11.329}, "sites": [["Sr", "2a", 0, 0, 0], ["Pt", "4e", 0, 0, 0.3743], ["Al", "4d", 0, 0.5, 0.25]], "relaxed_in": "r²SCAN", "starting_structure": "a calculated one from the Open Quantum Materials Database", "slab": {"atoms": 40, "thickness_A": 15.7, "surface_cell": {"a": 6.39, "b": 8.37, "gamma": 70.9}}}, "ground_state": {"method": "r²SCAN", "program": "dft", "energy_above_hull_meV_per_atom": 0, "magnetic_order": "none"}, "notes_on_the_results": {"notes": ["Another cut of this face gives 1.27 J/m², as the mean of its two sides."]}, "run_times": {"this_property": ["The learned potential PET-OMat, first guess at the structure, which DFT may not use (5 atoms): 12 s on 4 vCPUs (AMD EPYC).", "The learned potential PET-OMat, screening and relaxations of candidate slabs, 3 runs (at most 112 atoms): from 33 s (1 face) to 2.5 min (13 faces) on 16 vCPUs (AMD EPYC), summing to 3.7 min.", "r²SCAN relaxation in a fixed cell (30 atoms, 45 k-points, cell with vacuum, 4 steps): 4 s on one H100 GPU.", "r²SCAN single point, 4 runs: from 44 s (5 atoms, 2,028 k-points) to 5.1 min (30 atoms, 91 k-points, cell with vacuum) on 4 vCPUs (Intel Xeon), summing to 7.9 min.", "r²SCAN relaxation in a fixed cell, 4 runs (cell with vacuum): from 22 s (15 atoms, 81 k-points, 4 steps) to 2.5 min (40 atoms, 30 k-points, 6 steps) on 16 vCPUs (Intel Xeon), summing to 5.5 min.", "r²SCAN single point, 2 runs: 64 s (15 atoms, 169 k-points, cell with vacuum) and 82 s (5 atoms, 2,873 k-points) on 4 vCPUs (Intel Xeon).", "r²SCAN single point, 4 runs: from 49 s (10 atoms, 1,071 k-points) to 2.6 min (40 atoms, 63 k-points, cell with vacuum) on 16 vCPUs (Intel Xeon), summing to 5.9 min.", "Together these used 4.7 vCPU-hours and 4 s of an H100.", "These runs were for 5 cuts of its faces together."]}}